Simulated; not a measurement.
{"formula": "Ta4Nb4Tc", "space_group": "I4/mmm", "property": "relaxed structure and formation energy", "method": {"name": "r²SCAN", "program": "dft", "known_error": "On alloys and other crystals with few anions or none in our tests, it missed measured formation enthalpies by 0.05 eV per atom and volumes by 1.5% on average. Its competing phases and elements may have used any of our builds. Put on one zero, their energies agreed within 0.13 meV per atom in nine of ten, but about one magnetic run in fifty ended in another state."}, "notes": ["A learned potential took the relaxation's first steps, and DFT finished it. No distortion of lower symmetry was looked for, except any that an order of spins or orbitals brings, so the crystal may be unstable against one.", "The values with spin–orbit coupling rest on a further run, with no atom moved. All the others leave it out.", "The hull is built from a list of measured and predicted phases of these elements, in the same method. Most of those were relaxed by a learned potential and then loosely by DFT, which in a few left the potential's cell as it was.", "In our tests the cohesive energies of 22 transition metals missed by 0.4 eV per atom on average, and a compound carries its elements' errors in proportion.", "The density takes Tc's mass number as 98.", "The states at the Fermi level are averaged over about 0.1 eV.", "The formation energy is relative to bcc Ta, bcc Nb and hcp Tc.", "Our list of phases has no other structure of this formula, so none was compared.", "Technetium has no stable isotope, so this crystal is radioactive."], "values": {"formation_energy_eV_per_atom": -0.141, "energy_above_hull_meV_per_atom": 10, "cohesive_energy_eV_per_atom": 7.23, "band_gap_eV": 0.0, "states_at_fermi_level_per_eV_per_atom": 1.08, "unenhanced_sommerfeld_coefficient_mJ_per_K2_per_mol_of_atoms": 2.55, "density_g_per_cm3": 12.59, "volume_Å3_per_atom": 17.49, "magnetic_order": "none", "formation_energy_with_spin_orbit_eV_per_atom": -0.146, "band_gap_with_spin_orbit_eV": 0.0, "states_at_fermi_level_with_spin_orbit_per_eV_per_atom": 1.09, "dimensions_of_bonding": 3, "is_polar": false, "nearest_neighbours_Å": {"Ta–Tc": 2.77, "Nb–Nb": 2.82}, "neighbours": {"Ta": "2 Tc at 2.77 Å, 6 Nb (4 at 2.84 and 2 at 3.34 Å) and 6 Ta (2 at 2.96, 2 at 3.18 and 2 at 3.24 Å)", "Nb": "7 Nb (4 at 2.82, 2 at 3.24 and 1 at 3.27 Å), 6 Ta (4 at 2.84 and 2 at 3.34 Å) and 1 Tc at 3.29 Å", "Tc": "8 Ta at 2.77 Å, 2 Tc at 3.24 Å and 4 Nb at 3.29 Å"}, "lowest_mixture_of_other_formulas": [{"formula": "Ta2Nb3", "space_group": "C2/m", "share_of_atoms": 0.458, "formation_energy_eV_per_atom": -0.005, "structure_is_by_analogy": true}, {"formula": "Ta2Tc", "space_group": "I4/mmm", "share_of_atoms": 0.333, "formation_energy_eV_per_atom": -0.446, "structure_is_from": "Alexandria"}, {"formula": "Ta3Nb13", "space_group": "Amm2", "share_of_atoms": 0.209, "formation_energy_eV_per_atom": -0.003, "structure_is_from": "Alexandria"}], "energy_above_that_mixture_meV_per_atom": 10}, "structure": {"cell": {"a": 9.851, "c": 3.243}, "sites": [["Ta", "8h", 0.3387, 0.3387, 0], ["Nb", "8i", 0.3341, 0, 0], ["Tc", "2a", 0, 0, 0]], "relaxed_in": "r²SCAN", "before_relaxation": {"source": "a calculated one from the Alexandria database", "space_group": "I4/mmm", "cell": {"a": 9.877, "c": 3.266}, "sites": [["Ta", "8h", 0.3382, 0.3382, 0], ["Nb", "8i", 0.3336, 0, 0], ["Tc", "2a", 0, 0, 0]]}}, "notes_on_the_results": {"notes": ["The relaxed crystal is itself among the listed phases, one from Alexandria.", "No lower state came from starting with parallel or opposed spins."]}, "run_times": {"relaxation_and_ground_state": ["The learned potential PET-MAD, first guess at the structure, which DFT may not use (9 atoms): 11 s on 4 vCPUs (Intel Xeon).", "r²SCAN single point, 10 runs (9 atoms): from 10 s (81 k-points, spin-polarised) to 25 s (375 k-points, spin-polarised, light settings) on 4 vCPUs (Intel Xeon), summing to 2.9 min.", "r²SCAN single point, 8 runs (spin-polarised, light settings): from 10 s to 60 s (both of those: 18 atoms, 160 k-points) on 16 vCPUs (Intel Xeon), summing to 3.2 min.", "r²SCAN relaxation, 2 runs (9 atoms, 5 steps): 11 s (648 k-points) and 15 s (375 k-points) on 16 vCPUs (Intel Xeon).", "r²SCAN single point with band energies (9 atoms, 375 k-points, bands at 134 k-points): 10 s on 16 vCPUs (Intel Xeon).", "r²SCAN single point with density of states (9 atoms, 135 k-points, 1,080-point k-mesh for the density of states): 17 s on 4 vCPUs (Intel Xeon).", "r²SCAN+SOC single point with density of states (9 atoms, 135 k-points, 1,080-point k-mesh for the density of states): 29 s on 16 vCPUs (Intel Xeon).", "Together these used 82 vCPU-minutes."]}}